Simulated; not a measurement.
{"formula": "Co2CrGa", "space_group": "Fm-3m", "property": "surface energy and work function", "of": {"face": "(1 1 1)", "terminations": ["Cr, with Co at 0.82 Å beneath it as cut", "Co, with Ga at 0.82 Å beneath it as cut"]}, "method": {"name": "r²SCAN on a slab", "program": "dft", "known_error": "In our r²SCAN tests on four faces of Fe and Ni, work functions were 0.25 to 1.0 eV too low, and Fe's mean surface energy matched measurement; other magnets' are untested."}, "notes": ["Those differ slightly, which adds to the error of any difference between the runs, and can by itself fail a check.", "The surface stress is rough: in our test on one face of a metal, it went from 0.8 to 1.9 N/m with the mesh and the thickness.", "The moments are sizes, for each element's outermost atoms, however deep those lie. Each is within a sphere whose radius is about 0.4 of its atom's shortest bond, so a change in that bond at the face changes the value by that alone.", "The cut breaks 28.7 Co–Cr (2.46 Å), 21.5 Co–Co (2.84 Å), 21.5 Cr–Ga (2.84 Å) and 14.3 Co–Ga (2.46 Å) bonds per nm², for the two new faces together.", "The slab's two sides differ, so its energy and stress are their means, and any pair of numbers is in the order of the terminations.", "The slab is bare and stoichiometric. A learned potential (PET-OMat) chose its cut and starting positions, from which r²SCAN relaxed it, with its middle held. A reconstruction may have been missed, and no other thickness was tried.", "The remaining notes are on the crystal's structure and ground state.", "r²SCAN puts the magnetic metals Cr, Fe and Co too low in energy beside many of their compounds, so one that has been made can seem unstable, most of all where that element is among its competing phases.", "r²SCAN can give a metal moments that are too large, or that the real one lacks, and can choose the wrong order."], "caution": "Some of these results are doubtful; see the notes after them.", "values": {"mean_surface_energy_J_per_m2": 2.52, "work_function_eV": [3.81, 3.63], "mean_tensile_surface_stress_averaged_over_directions_N_per_m": -1.3, "outer_atoms_move_out_from_slab_middle_A": [{"Cr": 0.09}, {"Co": -0.2}], "moment_within_spheres_of_topmost_atoms_μB": [{"Cr": 3.6, "Co": 1.15}, {"Cr": 1.73, "Co": 1.77}], "their_moment_within_spheres_in_the_crystal_μB": [{"Cr": 1.65, "Co": 0.85}, {"Cr": 1.65, "Co": 0.85}]}, "structure": {"cell": {"a": 5.674}, "sites": [["Co", "8c", 0.25, 0.25, 0.25], ["Cr", "4a", 0, 0, 0], ["Ga", "4b", 0.5, 0.5, 0.5]], "relaxed_in": "r²SCAN", "starting_structure": "a measured one from the Crystallography Open Database", "slab": {"atoms": 16, "thickness_A": 13.1, "surface_cell": {"a": 4.01, "b": 4.01, "gamma": 120.0}}}, "ground_state": {"method": "r²SCAN", "program": "dft", "energy_above_hull_meV_per_atom": 35, "magnetic_order": "ferromagnetic"}, "notes_on_the_results": {"notes": ["The slab was started in the crystal's magnetic order, and no other was tried, but the spins of some Co atoms near a face turned over.", "Another cut of this face gives 2.62 J/m², as the mean of its two sides.", "Another cut of this face gives 2.73 J/m².", "The remaining notes are on the crystal's structure and ground state.", "Its volume ends 7% smaller than in the measured structure from which it began, which is beyond the usual error."]}, "run_times": {"this_property": ["The learned potential PET-OMat, first guess at the structure, which DFT may not use (4 atoms): 9 s on 4 vCPUs (AMD EPYC).", "The learned potential PET-OMat, screening and relaxations of candidate slabs, 3 runs (at most 96 atoms): from 26 s (1 face) to 44 s (7 faces) on 16 vCPUs, summing to 97 s.", "r²SCAN relaxation in a fixed cell (24 atoms, 63 k-points, spin-polarised, cell with vacuum, 6 steps): 69 s on 16 vCPUs (AMD EPYC).", "r²SCAN single point, 4 runs (spin-polarised): from 50 s (4 atoms, 4,508 k-points) to 8.8 min (24 atoms, 140 k-points, cell with vacuum) on 4 vCPUs (Intel Xeon), summing to 13 min.", "r²SCAN single point, 5 runs (spin-polarised): from 30 s (16 atoms, 196 k-points, cell with vacuum) to 2.6 min (32 atoms, 112 k-points, cell with vacuum) on 16 vCPUs, summing to 6.5 min.", "r²SCAN relaxation in a fixed cell, with its SCF unconverged (16 atoms, 81 k-points, spin-polarised, cell with vacuum, 2 steps): 4.7 min on 16 vCPUs (Intel Xeon).", "r²SCAN relaxation in a fixed cell, 3 runs (spin-polarised, cell with vacuum): from 4.1 min (16 atoms, 81 k-points, 5 steps) to 20 min (32 atoms, 54 k-points, 6 steps) on 16 vCPUs, summing to 35 min.", "r²SCAN relaxation in a fixed cell (32 atoms, 54 k-points, spin-polarised, cell with vacuum, 7 steps): 2.1 min on 16 vCPUs (AMD EPYC).", "Together these used 15 vCPU-hours.", "These runs were for 5 cuts of its faces together."]}}